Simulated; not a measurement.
{"formula": "Y4CPS2", "space_group": "P2/m", "property": "relaxed structure and formation energy", "method": {"name": "r²SCAN", "program": "dft", "known_error": "On compounds other than oxides and halides in our tests, it missed measured formation enthalpies by 0.06 eV per atom and volumes by 1.6% on average. Its competing phases and elements may have used any of our builds. Put on one zero, their energies agreed within 0.13 meV per atom in nine of ten, but about one magnetic run in fifty ended in another state."}, "notes": ["A learned potential took the relaxation's first steps, and DFT finished it. No distortion of lower symmetry was looked for, except any that an order of spins or orbitals brings, so the crystal may be unstable against one.", "The hull is built from a list of measured and predicted phases of these elements, in the same method. Most of those were relaxed by a learned potential and then loosely by DFT, which in a few left the potential's cell as it was.", "In our tests the cohesive energies of 22 transition metals missed by 0.4 eV per atom on average, and a compound carries its elements' errors in proportion.", "The states at the Fermi level are averaged over about 0.1 eV.", "A label such as Y1 counts that element's sites, in the structure's order.", "Our list of phases has no other structure of this formula, so none was compared."], "values": {"formation_energy_eV_per_atom": -1.822, "energy_above_hull_meV_per_atom": 29, "cohesive_energy_eV_per_atom": 6.0, "band_gap_eV": 0.0, "states_at_fermi_level_per_eV_per_atom": 0.2, "unenhanced_sommerfeld_coefficient_mJ_per_K2_per_mol_of_atoms": 0.47, "density_g_per_cm3": 4.66, "volume_Å3_per_atom": 20.61, "magnetic_order": "none", "dimensions_of_bonding": 3, "is_polar": false, "nearest_neighbours_Å": {"Y–C": 2.56, "Y–P": 2.72, "Y–S": 2.77}, "neighbours": {"Y1": "1 C at 2.56 Å, 2 P at 2.72 Å, 3 S (2 at 2.77 and 1 at 2.93 Å) and 4 Y (2 at 3.62 and 2 at 3.66 Å) [YCP₂S₃ octahedron, angles 85 to 94°]", "Y2": "2 C at 2.59 Å, 1 P at 2.73 Å, 3 S (1 at 2.77 and 2 at 2.90 Å) and 5 Y (1 at 3.48, 2 at 3.62 and 2 at 3.66 Å) [YC₂PS₃ octahedron, angles 83 to 96°]", "C": "6 Y (2 at 2.56 and 4 at 2.59 Å)", "P": "6 Y (4 at 2.72 and 2 at 2.73 Å)", "S1": "6 Y at 2.77 Å", "S2": "6 Y (4 at 2.90 and 2 at 2.93 Å)"}, "lowest_mixture_of_other_formulas": [{"formula": "Y3CS2", "space_group": "C2/m", "share_of_atoms": 0.5, "formation_energy_eV_per_atom": -1.829, "structure_is_by_analogy": true}, {"formula": "Y4P3S", "space_group": "I4/mmm", "share_of_atoms": 0.333, "formation_energy_eV_per_atom": -2.04, "structure_is_from": "Alexandria"}, {"formula": "Y2CS", "space_group": "R-3m", "share_of_atoms": 0.167, "formation_energy_eV_per_atom": -1.54, "structure_is_from": "Alexandria"}], "energy_above_that_mixture_meV_per_atom": 29}, "structure": {"cell": {"a": 6.718, "b": 3.841, "c": 6.76, "beta": 109.03}, "sites": [["Y", "2m", 0.2372, 0, 0.7707], ["Y", "2n", 0.224, 0.5, 0.2205], ["C", "1a", 0, 0, 0], ["P", "1e", 0.5, 0.5, 0], ["S", "1f", 0, 0.5, 0.5], ["S", "1g", 0.5, 0, 0.5]], "relaxed_in": "r²SCAN", "before_relaxation": {"source": "a calculated one from the Alexandria database", "space_group": "P2/m", "cell": {"a": 6.726, "b": 3.844, "c": 6.771, "beta": 109}, "sites": [["Y", "2m", 0.2373, 0, 0.7703], ["Y", "2n", 0.2241, 0.5, 0.2206], ["C", "1a", 0, 0, 0], ["P", "1e", 0.5, 0.5, 0], ["S", "1f", 0, 0.5, 0.5], ["S", "1g", 0.5, 0, 0.5]]}}, "notes_on_the_results": {"notes": ["Through its 1 C, 2 P and 3 S, Y1 shares edges with 12 Y, and corners with 6 Y (Y–C/P/S–Y 180°). Through its 2 C, 1 P and 3 S, Y2 shares edges with 12 Y, and corners with 6 Y (Y–C/P/S–Y 180°).", "The formation energy is relative to hcp Y (ferromagnetic in r²SCAN, unlike the real metal; the moments lower that metal by about 40 meV per Y atom), graphite, black P (measured enthalpies usually start from red P or else from white P, which lies higher) and orthorhombic S₈.", "No lower state came from starting with parallel spins."]}, "run_times": {"relaxation_and_ground_state": ["The learned potential PET-MAD, first guess at the structure, which DFT may not use (8 atoms): 11 s on 4 vCPUs (Intel Xeon).", "r²SCAN single point, 2 runs (8 atoms): 10 s (224 k-points, light settings) and 12 s (54 k-points, spin-polarised) on 4 vCPUs (AMD EPYC).", "r²SCAN single point, 3 runs (8 atoms): from 8 s to 11 s (both of those: 224 k-points, spin-polarised, light settings) on 16 vCPUs (AMD EPYC), summing to 27 s.", "r²SCAN relaxation (8 atoms, 240 k-points, 5 steps): 10 s on 16 vCPUs (AMD EPYC).", "r²SCAN single point with band energies (8 atoms, 250 k-points, bands at 374 k-points): 11 s on 16 vCPUs (AMD EPYC).", "Together these used 15 vCPU-minutes."]}}